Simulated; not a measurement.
{"formula": "K3Sr2NpO6", "space_group": "C2/m", "property": "relaxed structure and formation energy", "method": {"name": "r²SCAN+U (U = 1 eV on Np)", "program": "dft", "known_error": "On 18 oxides and halides of Np and Pu in our tests, each left out of the fit of its elements' energies, it missed measured formation enthalpies by 0.04 eV per atom on average, but, partly against estimated enthalpies, it put some halides 0.05 to 0.27 too low."}, "notes": ["A learned potential took the relaxation's first steps, and DFT finished it. No distortion of lower symmetry was looked for, except any that an order of spins or orbitals brings, so the crystal may be unstable against one.", "The values with spin–orbit coupling rest on a further run, with no atom moved and the spins started along c. All the others leave it out.", "The hull is built from a list of measured and predicted phases of these elements, in the same method. Most of those were relaxed by a learned potential and then loosely by DFT, which in a few left the potential's cell as it was.", "The energies of the metals with a U, and of O₂, F₂ and Cl₂, each have a shift that is fitted to measured formation enthalpies.", "A label such as K1 counts that element's sites, in the structure's order.", "The formation energy is relative to bcc K, fcc Sr (ferromagnetic in r²SCAN, unlike the real metal; the moments lower that metal by about 8 meV per Sr atom), Np's fitted energy and O₂'s fitted energy.", "Our list of phases has no other structure of this formula, so none was compared.", "The moments on neptunium are the spins alone, without the orbital moment, which opposes the spin and is usually as large or larger. The real moments on neptunium, and their order, may be quite different, or they may vanish.", "Neptunium has no stable isotope, so this crystal is radioactive.", "The formation energy isn't corrected for spin–orbit coupling.", "In our tests on NpO₂ and PuO₂, the gap in r²SCAN+U was 0.9 to 1.4 eV too narrow (against the measured gaps in McCleskey et al., J. Appl. Phys. 113, 013515, 2013).", "With spin–orbit coupling a gap in r²SCAN+U is usually too narrow, so it needn't be nearer the real one than the gap without.", "r²SCAN+U can choose the wrong magnetic order, or give one to a crystal that really has none."], "caution": "Some of these results are doubtful; see the notes after them.", "values": {"formation_energy_eV_per_atom": -2.689, "energy_above_hull_meV_per_atom": 0, "band_gap_eV": 1.77, "gap_is_direct": false, "least_direct_gap_eV": 1.86, "density_g_per_cm3": 4.94, "volume_Å3_per_atom": 17.53, "magnetic_order": "ferromagnetic", "kind_of_order_is_decided_in_this_method": false, "net_moment_μB_per_formula_unit": 2.0, "band_gap_with_spin_orbit_eV": 1.61, "dimensions_of_bonding": 3, "is_polar": false, "nearest_neighbours_Å": {"Np–O": 2.17, "Sr–O": 2.53, "K–O": 2.72}, "neighbours": {"K1": "6 O (4 at 2.72 and 2 at 3.04 Å) [KO₆ octahedron, uneven bonds, angles 71 to 109°]", "K2": "6 O (4 at 2.74 and 2 at 3.01 Å) [KO₆ octahedron, uneven bonds, angles 71 to 103°]", "Sr": "6 O (4 at 2.53 and 2 at 2.54 Å) [SrO₆ octahedron, angles 72 to 100°]", "Np": "6 O (2 at 2.17 and 4 at 2.19 Å) [NpO₆ octahedron, angles 87 to 93°]", "O1": "1 Np at 2.17 Å, 2 Sr at 2.53 Å and 3 K (2 at 2.74 and 1 at 3.04 Å)", "O2": "1 Np at 2.19 Å, 2 Sr at 2.53 and 2.54 Å and 3 K (1 at 2.72, 1 at 2.74 and 1 at 3.01 Å)"}, "shortest_distances_of_other_pairs_Å": {"K–K": 3.61, "Sr–Np": 3.61, "Sr–Sr": 3.62, "K–Sr": 3.72, "K–Np": 3.73}, "lowest_mixture_of_other_formulas": [{"formula": "K4NpO5", "space_group": "P-1", "share_of_atoms": 0.417, "formation_energy_eV_per_atom": -2.35, "structure_is_by_analogy": true}, {"formula": "SrO", "space_group": "Fm-3m", "share_of_atoms": 0.333, "formation_energy_eV_per_atom": -3.05, "structure_is_from": "the Materials Project"}, {"formula": "K2NpO3", "space_group": "C2/c", "share_of_atoms": 0.25, "formation_energy_eV_per_atom": -2.644, "structure_is_by_analogy": true}], "energy_above_that_mixture_meV_per_atom": -33}, "structure": {"cell": {"a": 6.287, "b": 10.838, "c": 6.517, "beta": 108.7}, "sites": [["K", "2a", 0, 0, 0], ["K", "4g", 0, 0.333, 0], ["Sr", "4h", 0, 0.1669, 0.5], ["Np", "2d", 0, 0.5, 0.5], ["O", "4i", 0.2734, 0, 0.6907], ["O", "8j", 0.2119, 0.3548, 0.6943]], "relaxed_in": "r²SCAN+U (U = 1 eV on Np)", "before_relaxation": {"source": "a calculated one from the Alexandria database", "space_group": "C2/m", "cell": {"a": 6.318, "b": 10.943, "c": 6.606, "beta": 108.79}, "sites": [["K", "2a", 0, 0, 0], ["K", "4g", 0, 0.3348, 0], ["Sr", "4h", 0, 0.167, 0.5], ["Np", "2d", 0, 0.5, 0.5], ["O", "4i", 0.2751, 0, 0.6898], ["O", "8j", 0.2094, 0.355, 0.6929]]}}, "notes_on_the_results": {"notes": ["The lowest orders that were compared lie within 1 meV per magnetic atom of each other, so in this method the crystal would order only below about 10 K, if at all, unless other pairs of spins couple more strongly.", "Through its 6 O, Sr shares edges with 3 Sr and 3 Np. Through its 6 O, Np shares edges with 6 Sr. That count leaves out K.", "The relaxed crystal is itself among the listed phases, one from Alexandria.", "The magnetic order is undecided, since the lowest states are too close to rank with confidence.", "The gap depends on the order: in r²SCAN+U and on the same k-points, another state, with opposed spins and no net moment, has a gap that is 0.08 eV wider.", "Occupations of the f shells' natural orbitals, out of 1 for each spin, with U = 1 eV on Np: Np, majority 1.00, 0.99, 0.30, 0.28, 0.18, 0.10, 0.09 and minority 0.18, 0.17, 0.16, 0.09, 0.08, 0.05, 0.00. These 5f orbitals are found without spin–orbit coupling, which would mix them, so the real states are combinations of them.", "The electrons with a U may settle in several states, and this is the lowest that a search found in this cell.", "The band gap is indirect, from a point near k = (0.54, 0, −0.46) to the zone-boundary point k = (0, 1, 0). Both edges of the gap belong to the majority spin. The least direct gap within one spin lies at the zone-boundary point k = (0, 1, 0). Here k is in the reciprocal axes of the conventional cell."]}, "run_times": {"relaxation_and_ground_state": ["The learned potential PET-OMat, first guess at the structure, which DFT may not use (12 atoms): 7 s on 4 vCPUs (Intel Xeon).", "r²SCAN+U single point, 10 runs: from 11 s (12 atoms, 45 k-points, light settings) to 87 s (24 atoms, 24 k-points, spin-polarised, light settings) on 4 vCPUs (Intel Xeon), summing to 7.7 min.", "r²SCAN+U single point, 8 runs (spin-polarised): from 22 s (24 atoms, 32 k-points, light settings) to 76 s (24 atoms, 96 k-points) on 16 vCPUs (Intel Xeon), summing to 5.0 min.", "r²SCAN+U search for the lowest filling of the orbitals, 2 runs (12 atoms, 18 k-points, spin-polarised, light settings): 17 to 58 s each on 4 vCPUs (Intel Xeon).", "r²SCAN+U relaxation (12 atoms, 45 k-points, spin-polarised, 6 steps): 76 s on 16 vCPUs (Intel Xeon).", "r²SCAN+U single point with band energies, 2 runs (12 atoms, 192 k-points, spin-polarised): 24 s (bands at 84 k-points) and 34 s (bands at 25 k-points) on 16 vCPUs.", "r²SCAN+U single point with band energies (12 atoms, 30 k-points, bands at 17 k-points, spin-polarised): 98 s on 4 vCPUs (Intel Xeon).", "r²SCAN+U+SOC single point with band energies, 2 runs (12 atoms, 30 k-points): 35 s (bands at 17 k-points) and 4.4 min (with a search for the band edges over many further k-points) on 16 vCPUs.", "Together these used 4.0 vCPU-hours."]}}